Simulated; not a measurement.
{"material": "amorphous Hf₅₂Si₄₈ oxynitride with 47% N", "family": "amorphous high-κ oxides", "design": {"base": "Hf", "second": "Si", "second_percent": 48, "third": null, "third_percent": 0, "fourth": null, "fourth_percent": 0, "nitrogen": 47}, "nominal_atomic_percent": {"Hf": 19.85, "N": 29.06, "O": 32.77, "Si": 18.32}, "method": "One cell of this glass, which learned potentials quenched from the melt and DFT then relaxed. One cell's values scatter about the glass's. Springs kept the hot anions from pairing. So fast a quench leaves more disorder than a real glass has, and the composition may really crystallise or unmix. VASP then calculated the cells in r²SCAN+rVV10 at one k-point, without spin. A cell counts as relaxed if no force is over 0.15 eV/Å. A learned potential proposes how the ions follow a strain or a field, and directions in which it slides are pinned. That can leave one cell's modulus a fifth too high. The moduli are Voigt's averages, an upper bound. Neighbours are counted within 1.32 times the cation's usual distance to its three nearest anions, and their means are over the cations. The mean bond length averages each kind of bond's median. The formation energy is from the elements' crystals and molecules, whose runs had their own cutoff and k-meshes, with no correction. The electrons' responses are plain r²SCAN's. The spectrum is of independent electrons on a finer mesh, with the empty bands raised by HSE06's shift. Tauc's line is fitted where α is 30,000 to 200,000 per cm, and no gap is given where it ends well below the cells' lowest transitions. The index is at 633 nm, from ε∞ in a finite field, with that spectrum's dispersion.", "check_against_measurements": {"summary": "Against measurements on dense films and bulk glasses of oxides and oxynitrides, this method's mean error, and its root-mean-square error in a change, were: density 1% low and 5% (45 cases); Young's modulus 18% low and 21% (29 cases); index 1% high and 3% (34 cases); dielectric constant κ 3% low and 37% (76 cases); Tauc gap 13% low and 23% (31 cases, and 1 with no value). Over amorphous materials of all sorts, they were 1% high and 2% for 50 bond lengths, and 1% high and 13% for 53 coordination numbers. No formation energy or thermal conductivity was compared.", "properties": {"density": {"bar": "met", "least_change_taken_as_resolved": "12%"}, "Young's modulus": {"bar": "missed, with an error in a change of 21% (23% among films), against a bar of 11% and 64% for predicting no change", "least_change_taken_as_resolved": "26%"}, "refractive index": {"bar": "missed, with an error in a change of 4.1% among films, against a bar of 3.5% and 19% for predicting no change", "least_change_taken_as_resolved": "7%"}, "dielectric constant κ": {"bar": "missed, with an error in a change of 37% (45% among films), against a bar of 15% and 90% for predicting no change", "least_change_taken_as_resolved": "57%"}, "Tauc gap": {"bar": "missed, with an error in a change of 23%, against a bar of 9% and 39% for predicting no change", "least_change_taken_as_resolved": "26%"}, "mean bond length": {"bar": "missed, with an error in a change of 2.7% among films, against a bar of 2% and 22% for predicting no change", "least_change_taken_as_resolved": "4%"}, "mean coordination number": {"bar": "missed, with an error in a change of 13% (15% among films), against a bar of 10% and 69% for predicting no change", "least_change_taken_as_resolved": "17%"}}}, "atoms_in_the_cell": {"Hf": 20, "N": 30, "O": 33, "Si": 19}, "density_g_per_cm3": 6.737, "youngs_modulus_gpa": 160.492, "mean_coordination": 4.974, "mean_bond_length_angstrom": 1.952, "formation_energy_ev_per_atom": -2.354, "bulk_modulus_gpa": 133.986, "shear_modulus_gpa": 61.711, "failures": [], "structure_from_the_learned_potential": {"cubic_cell_side_angstrom": 10.789, "positions_angstrom": {"Hf": [[5.724, 5.023, 3.875], [2.142, 4.214, 10.331], [10.67, 10.015, 3.825], [9.036, 9.519, 10.72], [4.239, 2.187, 1.187], [7.647, 10.25, 7.695], [2.561, 4.815, 2.93], [5.193, 6.133, 8.383], [9.865, 4.119, 2.777], [8.667, 6.687, 8.83], [0.37, 6.343, 5.555], [6.131, 8.249, 2.01], [3.29, 3.966, 6.328], [3.275, 9.242, 7.239], [4.708, 5.729, 0.688], [1.236, 8.196, 9.642], [6.559, 2.978, 6.759], [0.813, 1.975, 4.599], [2.127, 0.52, 9.769], [3.821, 10.124, 3.425]], "N": [[7.066, 6.509, 7.585], [9.095, 5.367, 10.699], [3.664, 6.808, 2.118], [10.24, 4.804, 4.826], [2.001, 2.044, 0.394], [0.128, 3.935, 9.061], [6.416, 1.917, 0.597], [10.192, 2.85, 0.948], [6.434, 6.154, 1.933], [1.111, 7.623, 1.03], [9.408, 2.465, 4.471], [1.124, 3.305, 2.953], [0.779, 1.027, 8.296], [0.478, 0.08, 5.51], [9.605, 6.27, 2.385], [3.471, 4.132, 1.177], [0.646, 10.032, 10.608], [2.45, 2.173, 5.785], [7.193, 8.9, 6.062], [0.528, 0.807, 2.746], [3.798, 4.609, 4.47], [1.703, 5.295, 6.769], [5.79, 9.581, 3.578], [7.925, 3.956, 2.004], [10.236, 6.504, 7.568], [3.532, 10.269, 5.44], [3.683, 0.438, 7.832], [3.041, 9.145, 9.571], [1.907, 9.216, 2.771], [6.427, 1.45, 8.505]], "O": [[8.381, 2.954, 9.676], [7.495, 1.158, 6.002], [7.448, 8.921, 0.792], [6.735, 3.825, 4.975], [5.167, 7.434, 10.175], [8.384, 6.548, 5.09], [5.57, 9.859, 9.196], [0.054, 2.873, 6.575], [8.249, 8.685, 8.928], [8.301, 0.369, 9.874], [9.98, 7.616, 10.39], [9.513, 10.382, 7.404], [7.883, 8.258, 3.363], [5.465, 3.292, 2.529], [7.244, 1.532, 3.208], [8.445, 3.748, 6.933], [6.476, 5.112, 10.401], [0.815, 5.169, 0.922], [1.569, 6.534, 3.659], [10.301, 8.012, 4.443], [5.869, 6.668, 5.042], [3.73, 1.099, 2.715], [5.071, 4.37, 7.354], [2.392, 3.166, 8.406], [8.552, 10.491, 4.247], [4.164, 7.499, 7.422], [4.174, 1.061, 10.217], [1.201, 9.228, 7.611], [4.653, 9.368, 1.032], [4.922, 2.025, 6.064], [9.999, 9.357, 1.849], [1.477, 6.177, 9.368], [3.815, 5.225, 9.662]], "Si": [[9.544, 3.598, 5.788], [0.842, 2.678, 8.021], [0.291, 10.632, 7.154], [9.063, 7.166, 3.714], [10.46, 6.413, 0.858], [8.16, 1.325, 4.511], [7.354, 1.729, 9.991], [7.092, 7.139, 6.001], [7.543, 5.222, 0.9], [3.635, 1.046, 6.175], [4.584, 8.958, 10.248], [2.166, 7.512, 2.432], [0.668, 5.457, 8.129], [7.227, 9.404, 4.426], [0.786, 2.129, 1.644], [4.999, 0.626, 8.886], [0.801, 9.335, 1.374], [6.898, 2.63, 2.062], [9.671, 3.688, 10.354]]}}, "structure_relaxed_by_dft": {"cubic_cell_side_angstrom": 10.758, "positions_angstrom": {"Hf": [[5.569, 5.138, 3.97], [2.382, 4.024, 10.069], [10.498, 9.934, 3.756], [8.948, 9.517, 0.008], [4.219, 2.192, 1.149], [7.581, 10.119, 7.802], [2.383, 4.729, 2.891], [5.174, 6.166, 8.323], [9.941, 4.052, 2.666], [8.624, 6.582, 9.06], [0.464, 6.361, 5.574], [5.965, 8.301, 2.056], [3.362, 3.952, 6.288], [3.183, 9.166, 7.2], [4.786, 5.59, 0.831], [1.069, 8.023, 9.469], [6.527, 2.978, 6.646], [0.715, 1.869, 4.619], [2.142, 0.428, 9.694], [3.697, 10.208, 3.436]], "N": [[7.061, 6.532, 7.661], [9.768, 5.288, 10.481], [3.705, 6.759, 2.106], [10.25, 4.884, 4.745], [2.109, 1.913, 0.407], [0.403, 3.724, 8.875], [6.392, 2.118, 0.445], [10.313, 2.772, 0.872], [6.344, 6.225, 2.212], [1.112, 7.51, 1.024], [9.346, 2.508, 4.342], [1.203, 3.064, 2.991], [0.857, 0.938, 8.184], [0.375, 10.737, 5.458], [9.159, 6.371, 2.175], [3.306, 4.128, 1.157], [0.635, 9.922, 10.521], [2.199, 2.168, 6.104], [7.134, 8.924, 6.087], [0.475, 0.687, 2.69], [3.686, 4.544, 4.428], [1.712, 5.162, 6.782], [5.646, 9.613, 3.628], [8.031, 4.043, 1.915], [10.379, 6.575, 7.764], [3.344, 10.333, 5.421], [3.742, 0.348, 7.823], [2.95, 9.033, 9.442], [1.919, 9.177, 2.691], [6.441, 1.421, 8.434]], "O": [[8.483, 3.012, 9.574], [7.32, 1.251, 5.795], [7.331, 8.981, 0.884], [6.608, 3.781, 4.836], [4.989, 7.307, 10.185], [8.23, 6.504, 5.095], [5.55, 9.75, 9.204], [10.685, 2.799, 6.458], [8.189, 8.645, 9.008], [8.284, 0.418, 9.895], [9.892, 7.656, 10.43], [9.421, 10.354, 7.416], [7.746, 8.293, 3.433], [5.467, 3.66, 2.219], [7.12, 1.691, 3.022], [8.354, 3.839, 6.777], [7.209, 5.856, 10.576], [0.646, 5.232, 1.756], [1.705, 6.633, 3.813], [10.21, 7.888, 4.342], [5.717, 6.687, 5.224], [3.824, 1.244, 2.79], [5.116, 4.432, 7.24], [2.709, 2.922, 8.414], [8.405, 10.548, 4.12], [4.05, 7.43, 7.34], [4.209, 0.971, 10.225], [1.116, 9.09, 7.518], [4.511, 9.343, 1.003], [4.713, 2.138, 6.039], [9.96, 9.223, 1.826], [1.691, 5.989, 9.434], [4.238, 4.888, 9.685]], "Si": [[9.497, 3.647, 5.672], [1.154, 2.529, 7.64], [0.23, 10.533, 7.115], [8.88, 7.14, 3.723], [10.478, 6.37, 0.894], [8.023, 1.432, 4.336], [7.401, 1.817, 9.881], [7.026, 7.156, 6.079], [7.728, 5.624, 1.386], [3.521, 1.058, 6.263], [4.461, 8.86, 10.202], [2.204, 7.477, 2.439], [0.721, 5.342, 8.182], [7.104, 9.46, 4.46], [0.871, 1.993, 1.618], [5.032, 0.581, 8.89], [0.796, 9.238, 1.316], [6.887, 2.843, 1.89], [9.906, 3.604, 10.197]]}}, "run_times": ["melt and quench on the learned potential PET-MAD-S 1.6 (with VASP's single points, to correct its pressure), 6 runs (97 to 102 atoms): 5,760 to 6,127 s each on 4 vCPUs (AMD EPYC).", "r²SCAN+rVV10 relaxation in VASP, 6 runs (97 to 102 atoms): 303 to 1,045 s each on 16 vCPUs (AMD EPYC, Intel Xeon).", "r²SCAN response to a field in VASP, 4 runs (97 to 102 atoms): 1,147 to 2,060 s each on 16 vCPUs (AMD EPYC, Intel Xeon).", "r²SCAN+rVV10 force constants in VASP, 4 runs (97 to 102 atoms): 508 to 687 s each on 16 vCPUs (AMD EPYC, Intel Xeon).", "r²SCAN+rVV10 elastic constants in VASP, 6 runs (97 to 102 atoms): 770 to 1,124 s each on 16 vCPUs (AMD EPYC, Intel Xeon).", "HSE06 levels in VASP, 4 runs (97 to 102 atoms): 144 to 186 s each on 16 vCPUs (AMD EPYC, Intel Xeon).", "r²SCAN optical spectrum in VASP, 4 runs (97 to 102 atoms): 379 to 738 s each on 16 vCPUs (AMD EPYC, Intel Xeon)."]}